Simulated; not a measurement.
{"formula": "CoPdO2", "space_group": "R-3m", "property": "the elastic constants, and the bulk, shear and Young's moduli", "method": {"name": "small strains, starting from the crystal as relaxed in rVV10", "program": "VASP 6.6.1", "run_in": "rVV10", "as_run": ["VASP strained the relaxed crystal, in rVV10."], "in_general": "The cell is strained slightly along each independent direction, its atoms are relaxed, and the elastic constants are read from the stresses, in the ground state's own method and magnetic order. The moduli are Hill's means for a dense polycrystal at 0 K. They say how a perfect crystal gives at first, and nothing of when it yields or breaks. Our DFT code, VASP or ABINIT gives the forces and stresses, and our own scripts fit the constants to them. Outside our DFT code they also relax the atoms, and they correct VASP's stress for its cutoff."}, "notes": ["VASP strained the relaxed crystal, in rVV10."], "structure": {"cell": {"a": 2.881, "c": 17.992}, "sites": [["Co", "3a", 0, 0, 0], ["Pd", "3b", 0, 0, 0.5], ["O", "6c", 0, 0, 0.3872]], "relaxed_in": "rVV10", "starting_structure": "a calculated one from the Materials Project"}, "values": {"bulk_modulus_in_GPa": 198, "shear_modulus_in_GPa": 83, "Young's_modulus_in_GPa": 219}, "notes_on_the_results": {"notes": ["Elastic constants in GPa (atoms relaxed under strains of about 2%, x along a and y in the plane of a and b): C₁₁ = 300, C₁₂ = 116, C₁₃ = 126, C₃₃ = 498, C₄₄ = 56.0, C₁₄ = −4.5.", "A polycrystal, by Hill's mean: bulk modulus 198 GPa, shear modulus 83.4 GPa, Young's modulus 219 GPa, Poisson's ratio 0.32."]}, "run_times": {"this_calculation": ["The learned potential PET-OMat, finite-difference Hessian to precondition DFT's relaxation, 4 runs (4 atoms): 10 s each on 4 vCPUs (AMD EPYC), summing to 40 s.", "VASP, rVV10 relaxation in a fixed cell for the elastic constants, 4 runs (4 atoms, 25×25×25 k-mesh, 3 steps): 89 min to 1.9 h each on 16 vCPUs (Intel Xeon), summing to 6.6 h.", "Together these used 106 vCPU-hours."]}}